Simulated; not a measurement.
{"formula": "LaV0.75Y0.25O3", "space_group": "Pnma", "property": "random alloy", "of": {"alloy": "LaV1-xYxO3", "x": 0.25}, "method": {"name": "r²SCAN+U (U = 1 eV on V) on a special quasirandom cell of 80 atoms, at 0 K and without the entropy of mixing; the gap is HSE06's without spin–orbit coupling, from that cell's highest filled level to its lowest empty one", "program": "The DFT code, and icet 4.0 for the arrangement", "known_error": "In our tests on seven magnetic oxides of Ti or V, HSE06's gap was 0.9 to 2.2 eV wider than the measured one."}, "notes": ["The gap is that of one small arrangement, whose outermost levels may lie on a few atoms, so it can differ in a larger cell.", "In our tests two codes' mixing energies differed by up to 1.3 meV per atom, which here would be 0.03 eV in the interaction parameter.", "r²SCAN+U can choose the wrong magnetic order for an end member, or give one to a crystal that really has none.", "The cell holds only 4 Y atoms, so it is a rough stand-in for a random alloy.", "The distances are means over each shared site's 6 nearest atoms."], "values": {"band_gap_eV": 2.56, "mixing_energy_meV_per_atom": 33.1, "interaction_parameter_eV_per_shared_site": 0.883, "formation_energy_eV_per_atom": -3.379, "net_spin_moment_μB_per_atom": null, "mean_sizes_of_spin_moments_in_atomic_spheres_μB": {"V": 1.49}, "density_g_per_cm3": 6.33, "volume_Å3_per_atom": 12.98, "volume_above_vegards_law_percent": 0.8, "mean_nearest_neighbour_distances_Å": {"V–O": 2.04, "Y–O": 2.2}}, "structure": {"cell": {"a": 5.724, "b": 8.048, "c": 5.637}, "sites": [["La", "4c", 0.0433, 0.25, 0.4901], [{"V": 0.75, "Y": 0.25}, "4a", 0, 0, 0], ["O", "4c", 0.4731, 0.25, 0.591], ["O", "8d", 0.2089, 0.5486, 0.7046]], "relaxed_in": "r²SCAN+U", "starting_structure": "one between the relaxed LaVO3 and LaYO3, both begun in the structure of LaVO3, which is a measured one from the Crystallography Open Database"}, "ground_state": {"method": "r²SCAN+U", "program": "dft", "energy_above_hull_meV_per_atom": 35}, "notes_on_the_results": {"notes": ["LaYO3 keeps this space group, but differs much from LaVO3 in its atoms' places or its cell's shape, and the mixing energy and Vegard's law are taken from that form.", "The cell's spins were started in the antiferromagnetic order that was found for LaVO3, with its ions' orbitals filled as in the end members. No other start was tried, so a lower state may exist, and a real alloy's spins may be disordered. The mixing energy is taken from each end member's own lowest state, which for LaYO3 has no moments.", "The cell's net moment of 0.05 μB per atom doesn't count as a value, since it depends on how this one arrangement shares the atoms between the two directions of spin.", "The structure is the supercell's average, in LaVO3's symmetry, and the atoms lie up to 0.31 Å from its sites. A learned potential took the relaxation's first steps, and DFT finished it.", "The formation energy is relative to double hcp La, V's fitted energy, hcp Y (ferromagnetic in r²SCAN, unlike the real metal; the moments lower that metal by about 40 meV per Y atom) and O₂'s fitted energy."]}, "run_times": {"this_property": ["r²SCAN+U single point, 10 runs (20 atoms): from 9 s (36 k-points, light settings) to 75 s (36 k-points, spin-polarised) on 4 vCPUs, summing to 5.2 min.", "r²SCAN+U single point, 18 runs (spin-polarised): from 11 s (20 atoms, 36 k-points, light settings) to 16 min (80 atoms, 48 k-points) on 16 vCPUs, summing to 22 min.", "r²SCAN+U search for the lowest filling of the orbitals, 3 runs (20 atoms, spin-polarised, light settings): from 95 s (12 k-points) to 5.2 min (18 k-points) on 4 vCPUs, summing to 8.9 min.", "r²SCAN+U relaxation, 4 runs (20 atoms, 36 k-points, spin-polarised): from 51 s (5 steps) to 4.1 min (14 steps) on 4 vCPUs (Intel Xeon), summing to 7.8 min.", "r²SCAN+U relaxation, 2 runs (20 atoms, 150 k-points, spin-polarised, 2 steps): 4 to 8 s each on one H100 GPU.", "r²SCAN+U relaxation (80 atoms, 12 k-points, spin-polarised, 7 steps): 11 min on 16 vCPUs (AMD EPYC).", "r²SCAN+U single point with band energies, 3 runs (spin-polarised): from 49 s (20 atoms, 150 k-points, bands at 144 k-points) to 24 min (80 atoms, 48 k-points, bands at 80 k-points) on 16 vCPUs, summing to 48 min.", "r²SCAN+U single point with band energies, 2 runs (20 atoms, 150 k-points, spin-polarised): 47 s (bands at 30 k-points) and 94 s (bands at 52 k-points) on 4 vCPUs.", "The learned potential PET-MAD, first guess at the structure, which DFT may not use (20 atoms): 13 s on 4 vCPUs (AMD EPYC).", "r²SCAN single point, 3 runs (20 atoms): from 21 s (36 k-points, spin-polarised) to 25 s (144 k-points) on 4 vCPUs (AMD EPYC), summing to 70 s.", "r²SCAN relaxation, 2 runs (20 atoms, 6 steps): 9 s (24 k-points) and 14 s (36 k-points) on 16 vCPUs (AMD EPYC).", "r²SCAN single point with band energies, 3 runs (20 atoms, 144 k-points): from 10 s (bands at 15 k-points) to 19 s (bands at 36 k-points) on 16 vCPUs, summing to 43 s.", "The learned potential PET-OMat, relaxations of the shaken end members, with the choice of their supercell (80 atoms): 38 s on 4 vCPUs (Intel Xeon).", "icet and the learned potential PET-OMat, search for a special quasirandom structure, and its relaxation to start DFT from (80 atoms): 34 s on 4 vCPUs (Intel Xeon).", "HSE06 single point with band energies (80 atoms, 4 k-points, bands at 2 k-points, spin-polarised): 6.0 min on 32 vCPUs (AMD EPYC).", "Together these used 27 vCPU-hours and 13 s of an H100.", "Its runs, timed or not, include those on its pure end members."]}}